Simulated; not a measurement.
{"material": "amorphous SiO₂/largely crystalline HfO₂ with an oxide layer of 75% Tb and 25% Y", "family": "dipole layers between amorphous silica and largely crystalline hafnia", "design": {"dopant": "Tb", "codopant": "Y", "share": 25}, "added_cations_1e14_per_cm2": {"Tb": 5.44, "Y": 1.81}, "method": "Learned potentials made this structure. NEP89 quenched the two films, and PET-MAD relaxed them, and then, with every mass set to 25 u, melted the middle of the stack at 5000 K, held it at 3200 K for 4.5 ps, cooled it to 1400 K in 9 ps and then to 100 K, and relaxed it. r²SCAN in our DFT code at 500 eV (PAW, Γ point, dipole correction) then relaxed it for up to 12 steps, towards 0.12 eV/Å. Atoms tagged 0 stayed where the potentials put them, and those tagged 2 moved as one body. The undoped stacks' and crystalline oxides' values were calculated beforehand in our DFT code, with the same PAW files. A threshold shift is the vacuum step of a blank, which is the same stack with a layer of HfO₂, less this stack's. The learned potential is poor for open 4f shells, so it melted Y in place of Tb, and only the DFT relaxation tells the two apart. There Tb is trivalent, with its 4f electrons held in the core, so their levels are left out of the gap.", "check_against_measurements": "This method missed its check: for six elements, differences between mean shifts were 0.32 V off, where 0.25 was allowed and predicting no change gives 0.44. That supports a large change's direction, and not its size. The other quantities are unchecked. No measured shift was compared for Tb. Measured with Y alone, in other stacks: −0.14 V for 0.1 nm of its oxide, and −0.22 V for 0.7 nm (Zheng et al., IEEE Transactions on Electron Devices, 2022).", "limits": "There is no silicon channel, gate metal or fixed charge, and the layer was put at the interface by hand. The potentials have no explicit long-range electrostatics. PET-MAD's energies favour large dipoles more than r²SCAN's do, so it probably exaggerates differences between layers. The slab's free faces can set its gap. The melt's height is fixed by an assumed volume for each oxide, which the added thickness mostly repeats.", "note": "This is one small glass. Its step scatters from glass to glass by 0.6 to 1.2 V, depending on the layer, so only the mean of many is a prediction. A state's shares are as our DFT code divides it among the atoms, and another division would give other shares.", "caution": "Some of these results are doubtful; see the notes after them.", "zero_of_the_shifts": "The blank only adds HfO₂ to HfO₂, which should shift nothing, yet its vacuum step lies 0.26 ± 0.05 V from that of the stack with no layer, for an unknown cause. So the zero of these shifts is unsure by about that much, and those from the blank were mostly more negative than the measured ones.", "threshold_shift_of_all_cells_V": {"mean": -0.45, "standard_error": 0.07, "cells": 126, "mean_from_the_stack_with_no_layer": -0.193}, "r2SCAN": {"vacuum_step_hafnia_less_silica_eV": -0.668, "slab_gap_eV": 4.33, "highest_filled_state_shares": {"O": 0.94, "Si": 0.02, "Hf": 0.0, "Y": 0.0, "Tb": 0.03}, "lowest_empty_state_shares": {"O": 0.47, "Si": 0.03, "Hf": 0.46, "Y": 0.01, "Tb": 0.03}, "threshold_shift_V": -0.746, "largest_force_left_eV_per_angstrom": 0.493, "dopants": {"Tb": {"effective_coordination_number": 4.49, "oxygen_bond_angstrom": 2.218, "share_of_its_oxygens_on_Si": 0.59, "share_of_its_oxygens_on_Hf": 0.32}, "Y": {"effective_coordination_number": 4.76, "oxygen_bond_angstrom": 2.252, "share_of_its_oxygens_on_Si": 0.55, "share_of_its_oxygens_on_Hf": 0.18}}, "Si_O_Si_bridges": 41, "oxygens_on_one_Si": 14, "O_O_bonds": 0}, "structure_from_the_learned_potentials": {"cell_angstrom": [10.5, 10.5, 29.0], "elements": "O O O O O Si Si O Si Si Si O Si Si O O O Si O Si Si O O Si Si Si O O O O O Si O O O O O O O O Si O O O Si O O O O O O O O Si O O O Si Si O Si Si Si O Si O Si O O O O O Hf O O O Hf O Hf O O O O O O O Hf O O O Hf Hf O O O O Hf O O O O O O Hf Hf O Hf O Hf O O Hf O O Hf Hf O O Hf O Hf O Hf O Hf O Hf O O Hf O Hf O O Hf O O O O O O O Hf Hf Y O O Tb O Tb Y Tb Tb O O O Tb O O O Tb O O O", "tags": "10101100000011110010110100110001001100111010000101011100101101001011011021122222121211221221222121211111111222211122211221121112221212122121121111111111111111111111", "positions_angstrom": [[9.104, 8.142, 10.196], [6.463, 9.793, 5.105], [9.269, 6.492, 12.292], [7.145, 3.904, 5.486], [6.437, 5.395, 16.802], [9.395, 0.892, 8.882], [5.062, 9.721, 5.943], [4.737, 3.018, 6.029], [2.286, 0.317, 6.022], [1.471, 7.931, 7.291], [6.609, 5.971, 8.378], [3.157, 4.156, 7.759], [3.487, 6.332, 11.239], [9.156, 4.921, 11.816], [1.138, 8.151, 8.872], [4.49, 5.415, 12.139], [5.326, 6.929, 8.003], [5.747, 4.28, 6.22], [2.645, 7.245, 12.284], [3.699, 2.698, 7.218], [0.103, 8.788, 9.92], [5.03, 3.186, 10.637], [3.79, 0.089, 5.386], [6.432, 4.093, 15.826], [8.681, 3.822, 6.053], [6.807, 9.943, 8.372], [10.363, 10.384, 9.699], [4.357, 7.396, 10.362], [4.597, 8.189, 5.833], [6.177, 4.528, 7.771], [0.676, 4.201, 8.397], [4.038, 2.176, 9.969], [8.748, 3.639, 7.673], [8.982, 10.395, 5.166], [10.456, 4.186, 12.501], [6.733, 6.322, 9.95], [1.889, 9.407, 6.734], [8.011, 6.479, 7.657], [9.775, 2.299, 9.658], [7.777, 0.662, 8.933], [2.194, 4.28, 9.082], [4.516, 2.015, 8.437], [5.939, 2.74, 16.62], [9.978, 0.842, 7.382], [9.97, 1.032, 5.766], [5.452, 10.163, 7.482], [8.366, 7.775, 5.343], [2.452, 2.862, 9.939], [2.732, 6.909, 7.039], [0.543, 8.531, 11.462], [0.962, 0.732, 5.158], [3.803, 7.741, 14.543], [3.923, 0.736, 10.698], [2.832, 8.432, 13.448], [9.45, 2.54, 5.406], [2.49, 1.681, 6.896], [6.296, 7.915, 12.063], [7.912, 9.303, 5.684], [5.949, 7.694, 10.5], [6.391, 9.032, 9.644], [9.066, 6.73, 6.397], [9.496, 8.015, 11.832], [4.341, 6.862, 6.694], [4.889, 5.607, 5.789], [3.998, 0.703, 12.364], [9.337, 5.275, 5.716], [9.706, 3.804, 8.972], [2.864, 1.77, 12.79], [0.046, 7.358, 6.727], [2.533, 5.474, 10.134], [9.278, 4.789, 10.163], [7.828, 9.237, 7.317], [9.59, 9.367, 22.355], [1.549, 5.802, 19.89], [1.312, 4.067, 18.07], [0.202, 0.617, 22.076], [6.921, 7.617, 23.446], [5.77, 2.367, 23.886], [4.33, 2.365, 22.366], [2.962, 9.359, 23.828], [1.19, 7.583, 18.148], [0.517, 5.868, 23.892], [7.9, 3.574, 15.341], [5.77, 5.87, 23.886], [6.732, 9.376, 20.076], [9.306, 2.336, 20.229], [6.922, 4.118, 23.451], [2.96, 5.862, 23.84], [6.494, 0.496, 18.09], [0.203, 4.115, 22.079], [9.587, 2.367, 22.358], [2.574, 7.573, 19.727], [2.924, 0.616, 21.881], [5.45, 4.115, 22.07], [2.961, 2.358, 23.844], [4.034, 7.665, 18.247], [9.588, 5.867, 22.354], [4.072, 2.333, 20.201], [0.518, 2.364, 23.895], [9.984, 5.745, 16.249], [4.051, 9.366, 20.235], [10.479, 1.76, 13.671], [9.173, 7.466, 18.292], [5.142, 2.212, 18.444], [0.085, 5.771, 18.265], [6.562, 7.784, 18.101], [0.032, 9.307, 18.337], [5.451, 7.613, 22.06], [4.333, 5.863, 22.365], [2.927, 7.603, 21.88], [8.209, 2.371, 23.823], [7.887, 7.61, 19.776], [6.783, 5.752, 19.705], [4.079, 5.897, 20.186], [1.67, 7.612, 23.465], [1.668, 4.112, 23.471], [8.178, 4.117, 21.867], [9.846, 9.16, 16.406], [5.26, 6.021, 18.415], [8.177, 0.621, 21.866], [6.918, 0.618, 23.449], [9.325, 5.846, 20.212], [2.556, 0.562, 19.751], [8.209, 9.368, 23.816], [2.693, 4.117, 19.703], [1.571, 2.369, 19.922], [7.887, 0.613, 19.772], [2.925, 4.105, 21.887], [0.519, 9.365, 23.893], [4.334, 9.364, 22.357], [9.218, 4.048, 18.265], [1.67, 0.613, 23.467], [1.515, 9.313, 19.968], [0.206, 7.618, 22.071], [8.076, 4.134, 19.834], [5.77, 9.367, 23.879], [8.21, 5.871, 23.818], [6.901, 7.93, 14.801], [8.18, 7.615, 21.864], [9.27, 9.363, 20.102], [4.27, 4.144, 18.287], [5.448, 0.617, 22.064], [0.093, 2.348, 18.401], [5.287, 9.355, 18.642], [6.802, 9.662, 13.451], [8.918, 9.095, 12.877], [10.116, 2.241, 16.401], [5.416, 6.632, 13.855], [1.48, 9.078, 13.988], [5.803, 3.479, 12.527], [9.987, 3.762, 14.907], [0.96, 2.283, 11.938], [8.447, 7.415, 16.227], [1.162, 0.545, 18.186], [9.115, 0.695, 18.241], [6.799, 2.528, 19.564], [7.946, 1.5, 16.463], [3.819, 9.655, 12.826], [7.791, 4.288, 12.353], [5.505, 1.14, 12.867], [10.237, 10.231, 14.461], [8.001, 0.286, 14.814], [5.548, 4.478, 14.538], [3.972, 0.537, 18.239]]}, "structure_after_r2SCAN": {"cell_angstrom": [10.5, 10.5, 29.0], "elements": "O O O O O Si Si O Si Si Si O Si Si O O O Si O Si Si O O Si Si Si O O O O O Si O O O O O O O O Si O O O Si O O O O O O O O Si O O O Si Si O Si Si Si O Si O Si O O O O O Hf O O O Hf O Hf O O O O O O O Hf O O O Hf Hf O O O O Hf O O O O O O Hf Hf O Hf O Hf O O Hf O O Hf Hf O O Hf O Hf O Hf O Hf O Hf O O Hf O Hf O O Hf O O O O O O O Hf Hf Y O O Tb O Tb Y Tb Tb O O O Tb O O O Tb O O O", "tags": "10101100000011110010110100110001001100111010000101011100101101001011011021122222121211221221222121211111111222211122211221121112221212122121121111111111111111111111", "positions_angstrom": [[9.117, 8.049, 10.169], [6.463, 9.793, 5.105], [9.328, 6.358, 12.266], [7.145, 3.904, 5.486], [5.885, 4.842, 16.72], [9.403, 0.854, 8.884], [5.062, 9.721, 5.943], [4.737, 3.018, 6.029], [2.286, 0.317, 6.022], [1.471, 7.931, 7.291], [6.609, 5.971, 8.378], [3.157, 4.156, 7.759], [3.456, 6.295, 11.173], [9.277, 4.79, 11.802], [1.15, 8.147, 8.868], [4.5, 5.314, 11.924], [5.326, 6.929, 8.003], [5.747, 4.28, 6.22], [2.755, 7.121, 12.418], [3.699, 2.698, 7.218], [0.101, 8.731, 9.926], [5.142, 3.043, 10.636], [3.79, 0.089, 5.386], [5.852, 3.652, 15.65], [8.681, 3.822, 6.053], [6.807, 9.943, 8.372], [10.342, 10.335, 9.726], [4.222, 7.41, 10.252], [4.597, 8.189, 5.833], [6.177, 4.528, 7.771], [0.676, 4.201, 8.397], [4.048, 2.149, 9.972], [8.748, 3.639, 7.673], [8.982, 10.395, 5.166], [10.628, 4.057, 12.334], [6.673, 6.302, 9.947], [1.889, 9.407, 6.734], [8.011, 6.479, 7.657], [9.807, 2.264, 9.635], [7.781, 0.646, 8.953], [2.188, 4.274, 9.075], [4.516, 2.015, 8.437], [5.343, 2.255, 16.348], [9.978, 0.842, 7.382], [9.97, 1.032, 5.766], [5.452, 10.163, 7.482], [8.366, 7.775, 5.343], [2.492, 2.878, 9.938], [2.732, 6.909, 7.039], [0.547, 8.422, 11.457], [0.962, 0.732, 5.158], [3.652, 7.884, 14.693], [3.842, 0.705, 10.669], [2.726, 8.446, 13.494], [9.45, 2.54, 5.406], [2.49, 1.681, 6.896], [6.073, 7.778, 12.011], [7.912, 9.303, 5.684], [5.827, 7.658, 10.436], [6.366, 9.005, 9.629], [9.066, 6.73, 6.397], [9.495, 7.892, 11.805], [4.341, 6.862, 6.694], [4.889, 5.607, 5.789], [3.928, 0.636, 12.338], [9.337, 5.275, 5.716], [9.712, 3.774, 8.959], [2.755, 1.641, 12.782], [0.046, 7.358, 6.727], [2.436, 5.502, 10.099], [9.187, 4.718, 10.147], [7.828, 9.237, 7.317], [9.01, 8.816, 22.107], [0.974, 5.252, 19.669], [0.744, 3.534, 17.87], [-0.377, 0.067, 21.828], [6.342, 7.066, 23.198], [5.191, 1.816, 23.638], [3.751, 1.815, 22.118], [2.382, 8.808, 23.58], [0.599, 7.027, 17.958], [-0.062, 5.317, 23.644], [7.306, 3.146, 15.074], [5.191, 5.32, 23.638], [6.169, 8.861, 19.827], [8.746, 1.814, 19.987], [6.343, 3.567, 23.204], [2.381, 5.311, 23.592], [5.934, -0.034, 17.836], [-0.376, 3.565, 21.831], [9.008, 1.817, 22.11], [2.008, 7.028, 19.496], [2.345, 0.065, 21.633], [4.871, 3.565, 21.822], [2.382, 1.807, 23.596], [3.425, 7.106, 18.018], [9.009, 5.317, 22.106], [3.519, 1.772, 19.953], [-0.061, 1.814, 23.647], [9.619, 5.193, 15.987], [3.483, 8.832, 19.987], [10.215, 1.575, 13.434], [8.577, 6.976, 17.931], [4.563, 1.677, 18.168], [-0.471, 5.236, 18.065], [5.919, 7.216, 17.975], [-0.49, 8.801, 18.157], [4.872, 7.063, 21.812], [3.754, 5.313, 22.117], [2.348, 7.053, 21.632], [7.63, 1.82, 23.576], [7.328, 7.075, 19.489], [6.22, 5.205, 19.54], [3.488, 5.346, 19.973], [1.091, 7.062, 23.217], [1.089, 3.562, 23.223], [7.599, 3.566, 21.619], [9.608, 8.745, 16.177], [4.693, 5.486, 18.249], [7.598, 0.071, 21.618], [6.339, 0.067, 23.201], [8.771, 5.312, 19.906], [2.024, 0.038, 19.51], [7.63, 8.817, 23.568], [2.134, 3.574, 19.476], [1.009, 1.832, 19.711], [7.316, 0.07, 19.524], [2.346, 3.554, 21.639], [-0.06, 8.814, 23.645], [3.756, 8.813, 22.11], [8.615, 3.458, 17.967], [1.091, 0.063, 23.219], [0.958, 8.791, 19.73], [-0.373, 7.067, 21.823], [7.506, 3.595, 19.579], [5.191, 8.816, 23.631], [7.631, 5.32, 23.57], [6.662, 7.604, 14.614], [7.601, 7.064, 21.616], [8.699, 8.808, 19.862], [3.679, 3.596, 18.067], [4.869, 0.067, 21.816], [-0.432, 1.826, 18.193], [4.712, 8.819, 18.391], [6.607, 9.426, 13.349], [8.802, 8.888, 12.847], [9.663, 1.747, 16.122], [4.979, 6.464, 13.831], [1.344, 9.086, 13.923], [5.922, 3.322, 12.535], [9.468, 3.372, 14.619], [0.897, 2.064, 11.82], [8.387, 7.032, 15.746], [0.631, 0.043, 17.951], [8.588, 0.165, 18.015], [6.248, 2.002, 19.255], [7.431, 1.156, 16.346], [3.716, 9.582, 12.753], [8.038, 4.062, 12.565], [5.437, 1.035, 12.83], [10.034, 10.168, 14.511], [7.77, 0.025, 14.693], [5.035, 4.207, 14.377], [3.401, 0.013, 17.979]]}, "notes_on_the_results": {"known_limit": "Where our DFT code holds a lanthanide's 4f shell in the core, it uses pslibrary's PAW files with an added f projector. That projector was set by agreement with VASP, so a repeat in VASP isn't wholly independent. "}, "run_times": ["melt and quench of 2 cells with the learned potential PET-MAD, 64 runs (164 atoms): 2,499 to 4,549 s each on 4 vCPUs (AMD EPYC, Intel Xeon).", "r²SCAN relaxation in our DFT code, 127 runs (164 atoms): 147 to 1,082 s each on 16 vCPUs (AMD EPYC, Intel Xeon).", "HSE06 single point in our DFT code, 4 runs (164 atoms): 562 to 1,181 s each on 16 vCPUs (AMD EPYC, Intel Xeon)."]}